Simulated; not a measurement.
{"formula": "Rh", "space_group": "Fm-3m", "property": "relaxed structure and ground state", "method": {"name": "r²SCAN+D4", "program": "dft", "in_general": "The crystal is relaxed with density functional theory in a plane-wave PAW code, using r²SCAN+D4, with spin. That is r²SCAN, a meta-GGA functional, with the D4 correction for dispersion forces. DFT starts from a learned potential's guess (PET-MAD or PET-OMat) where that lies near the starting structure, and from the starting structure too where the guess goes far. A few collinear magnetic orders are tried wherever a moment survives, and the relaxation keeps the starting symmetry unless such an order lowers it. All this is at 0 K, for perfectly ordered crystals, without zero-point energy, spin–orbit coupling or a Hubbard U. D4 adds an attraction between pairs of atoms, whose strength goes by their elements, their numbers of neighbours and their estimated charges, and a term for triples. For many elements the pairs' strength can change abruptly with the number of neighbours, which put steps of up to 40 meV per atom in the energies of their measured crystals as we scaled the cells. Such steps turned up with Be, Na, Mg, K, Ca, Cr, Mn, Fe, Co, Ni, Rb, Sr, Tc, Ru, Pd, In, Sn, Cs, Ba, Eu, Re, Os, Tl and Pb, though seldom with some of them. Smaller ones, of up to about 7 meV per atom, also turned up with some of the other elements, most often Mo and W."}, "values": {"volume_Å3_per_atom": 13.59, "density_g_per_cm3": 12.57, "formation_energy_eV_per_atom": 0.0, "band_gap_eV": 0.0, "magnetic_order": "none"}, "structure": {"cell": {"a": 3.788}, "sites": [["Rh", "4a", 0, 0, 0]], "relaxed_in": "r²SCAN+D4", "starting_structure": "a measured one from the Crystallography Open Database", "before_relaxation": {"space_group": "Fm-3m", "cell": {"a": 3.803}, "sites": [["Rh", "4a", 0, 0, 0]]}}, "measured": ["Measured at an unlisted temperature: a = 3.803 Å (Wyckoff, Crystal Structures, volume 1, 1963; COD 9008482). The relaxed volume is 1.2% smaller."], "notes_on_the_results": {"notes": ["Relaxed Rh: space group Fm-3m, 1 atom in the primitive cell, 13.59 Å³ per atom, 12.57 g/cm³", "Neighbours: Rh has 12 Rh at 2.68 Å [cuboctahedron].", "Formation energy: 0.000 eV per atom, from fcc Rh (space group Fm-3m).", "Magnetism: no moments. No lower state came from starting with parallel or opposed spins.", "Band gap (r²SCAN+D4): none, so it is a metal. The density of states at the Fermi level, averaged over about 0.1 eV, is 1.22 per eV per atom."]}, "run_times": {"this_calculation": ["r²SCAN+D4 single point, 5 runs: from 1 s (1 atom, 16×16×16 k-mesh, light settings) to 50 s (2 atoms, 2,048 k-points, spin-polarised, light settings) on 4 vCPUs, summing to 64 s.", "r²SCAN+D4 relaxation, 2 runs (1 atom): 4 s (19×19×19 k-mesh, 5 steps) and 5 s (25×25×25 k-mesh, 2 steps) on 4 vCPUs.", "r²SCAN+D4 single point with band energies (1 atom, 15×15×15 k-mesh, bands at 413 k-points): 3 s on 4 vCPUs (Intel Xeon).", "Together these used 5.1 vCPU-minutes."]}}